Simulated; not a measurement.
{"material": "amorphous SiO₂/largely crystalline HfO₂ with an oxide layer of 50% Li and 50% Lu", "family": "dipole layers between amorphous silica and largely crystalline hafnia", "design": {"dopant": "Li", "codopant": "Lu", "share": 50}, "added_cations_1e14_per_cm2": {"Li": 3.63, "Lu": 3.63}, "method": "Learned potentials made this structure. NEP89 quenched the two films, and PET-MAD relaxed them, and then, with every mass set to 25 u, melted the middle of the stack at 5000 K, held it at 3200 K for 4.5 ps, cooled it to 1400 K in 9 ps and then to 100 K, and relaxed it. r²SCAN at 500 eV (PAW, Γ point, dipole correction) then relaxed it for up to 12 steps, towards 0.12 eV/Å. Atoms tagged 0 stayed where the potentials put them, and those tagged 2 moved as one body. The undoped stacks' and crystalline oxides' values were calculated beforehand in the DFT code, with the same PAW files. A threshold shift is the vacuum step of a blank, which is the same stack with a layer of HfO₂, less this stack's.", "check_against_measurements": "This method missed its check: for six elements, differences between mean shifts were 0.32 V off, where 0.25 was allowed and predicting no change gives 0.44. That supports a large change's direction, and not its size. The other quantities are unchecked. No measured shift was compared for Li. No measured shift was compared for Lu.", "limits": "There is no silicon channel, gate metal or fixed charge, and the layer was put at the interface by hand. The potentials have no explicit long-range electrostatics. PET-MAD's energies favour large dipoles more than r²SCAN's do, so it probably exaggerates differences between layers. The slab's free faces can set its gap. The melt's height is fixed by an assumed volume for each oxide, which the added thickness mostly repeats.", "note": "This is one small glass. Its step scatters from glass to glass by 0.6 to 1.2 V, depending on the layer, so only the mean of many is a prediction. A state's shares are as the DFT code divides it among the atoms, and another division would give other shares.", "zero_of_the_shifts": "The blank only adds HfO₂ to HfO₂, which should shift nothing, yet its vacuum step lies 0.26 ± 0.05 V from that of the stack with no layer, for an unknown cause. So the zero of these shifts is unsure by about that much, and those from the blank were mostly more negative than the measured ones.", "threshold_shift_of_all_cells_V": {"mean": -0.632, "standard_error": 0.084, "cells": 128, "mean_from_the_stack_with_no_layer": -0.367}, "r2SCAN": {"vacuum_step_hafnia_less_silica_eV": -0.663, "slab_gap_eV": 3.948, "highest_filled_state_shares": {"Si": 0.0, "O": 0.95, "Hf": 0.05, "Li": 0.0, "Lu": 0.0}, "lowest_empty_state_shares": {"Si": 0.01, "O": 0.46, "Hf": 0.48, "Li": 0.03, "Lu": 0.02}, "threshold_shift_V": -1.132, "largest_force_left_eV_per_angstrom": 0.073, "dopants": {"Li": {"effective_coordination_number": 3.48, "oxygen_bond_angstrom": 1.988, "share_of_its_oxygens_on_Si": 0.56, "share_of_its_oxygens_on_Hf": 0.44}, "Lu": {"effective_coordination_number": 5.28, "oxygen_bond_angstrom": 2.216, "share_of_its_oxygens_on_Si": 0.68, "share_of_its_oxygens_on_Hf": 0.42}}, "Si_O_Si_bridges": 41, "oxygens_on_one_Si": 14, "O_O_bonds": 0}, "structure_from_the_learned_potentials": {"cell_angstrom": [10.5, 10.5, 28.0], "elements": "Si O O Si O O Si O O O O O O O O O O O Si Si O Si O O O O Si Si O O Si O O Si Si O Si O Si Si O O O O Si Si O O O O O O O Si Si O O O Si Si Si O O Si O O O Si O O O Si O O O O Hf O O O O Hf O O O O Hf O O O O O O Hf O Hf O O Hf O O O O Hf Hf Hf Hf Hf O Hf Hf Hf Hf O Hf Hf Hf O Hf O O O O Hf O Hf O O O O O O O O O O Hf O O Hf O Hf O O Li Lu O O O O O O Li Lu Li O Li Lu Lu O", "tags": "0010011010001101100100001001101110110010011110000110110111001001011101011112112111121122221212222122122211212111212211221112211122121222112221121111111111111111", "positions_angstrom": [[9.808, 4.388, 6.104], [6.827, 3.411, 7.898], [9.974, 6.891, 12.05], [0.954, 9.727, 6.551], [6.502, 7.398, 5.556], [4.915, 6.656, 9.953], [2.972, 4.472, 9.3], [2.878, 5.903, 8.46], [8.467, 7.232, 9.891], [0.759, 0.532, 5.566], [5.803, 4.938, 6.107], [9.678, 7.114, 7.559], [4.759, 5.698, 12.531], [6.035, 0.551, 12.122], [9.866, 4.404, 7.719], [3.198, 8.416, 9.384], [0.746, 0.627, 10.364], [4.779, 7.23, 7.393], [6.358, 0.833, 6.54], [10.068, 10.038, 10.596], [8.28, 4.0, 5.71], [10.03, 7.358, 5.996], [0.396, 3.266, 5.611], [7.738, 0.859, 7.438], [6.564, 4.615, 10.147], [0.888, 8.255, 5.87], [6.811, 3.658, 6.301], [0.372, 7.243, 10.743], [2.977, 10.089, 11.402], [4.859, 0.7, 7.256], [0.116, 4.576, 9.191], [3.306, 4.127, 13.749], [4.956, 3.012, 12.035], [3.263, 0.778, 7.69], [5.854, 3.495, 9.239], [3.128, 4.575, 10.924], [3.914, 7.117, 8.736], [10.159, 9.804, 7.573], [6.19, 2.032, 11.591], [6.037, 6.415, 6.751], [4.265, 3.652, 8.717], [1.492, 2.351, 14.543], [6.098, 2.061, 9.964], [1.527, 3.756, 9.073], [3.971, 4.241, 12.285], [0.844, 1.93, 6.416], [7.196, 6.24, 7.909], [6.655, 10.052, 5.558], [10.175, 5.834, 5.43], [2.259, 1.912, 11.941], [0.609, 6.056, 9.698], [2.39, 1.992, 6.979], [0.208, 8.659, 9.969], [2.284, 0.892, 10.668], [7.415, 8.677, 5.953], [9.543, 9.635, 12.044], [9.427, 4.191, 10.17], [3.133, 1.071, 9.306], [9.21, 0.554, 8.085], [8.287, 7.394, 8.328], [2.062, 1.238, 13.45], [6.299, 2.237, 5.695], [8.869, 8.301, 5.308], [3.043, 8.542, 10.995], [10.222, 1.77, 7.616], [4.391, 8.183, 11.865], [7.56, 2.78, 12.159], [5.341, 6.85, 11.511], [7.6, 8.695, 7.595], [8.915, 0.193, 9.637], [2.43, 9.941, 7.219], [7.791, 3.363, 13.676], [0.346, 2.887, 17.862], [4.02, 6.814, 16.961], [6.124, 5.456, 18.981], [6.037, 9.015, 22.68], [7.777, 0.995, 18.592], [2.476, 4.937, 18.957], [2.539, 9.018, 22.682], [10.156, 0.791, 16.489], [3.986, 4.42, 16.208], [9.548, 9.249, 16.879], [5.068, 7.977, 14.624], [4.283, 6.612, 20.678], [8.776, 2.386, 14.607], [3.599, 1.045, 14.017], [4.282, 2.614, 22.254], [9.535, 6.576, 22.639], [0.785, 9.337, 20.869], [2.535, 3.763, 22.692], [7.67, 2.402, 17.296], [6.033, 1.321, 22.625], [7.648, 10.196, 16.96], [2.536, 10.452, 21.149], [0.778, 1.366, 20.669], [6.037, 10.452, 21.152], [4.281, 1.362, 20.669], [6.326, 10.222, 14.856], [9.537, 10.456, 21.155], [9.537, 9.02, 22.687], [9.408, 5.305, 18.914], [4.286, 9.335, 20.863], [7.786, 1.365, 20.673], [4.287, 7.868, 22.259], [2.495, 8.158, 16.782], [0.911, 0.961, 18.277], [0.783, 2.614, 22.259], [4.227, 1.124, 18.292], [6.03, 3.763, 22.682], [0.653, 4.996, 17.986], [10.425, 2.649, 15.804], [3.561, 2.61, 15.475], [7.788, 7.868, 22.26], [9.186, 8.052, 18.432], [6.034, 5.203, 21.158], [2.534, 5.204, 21.164], [4.321, 4.948, 18.165], [2.553, 1.739, 16.982], [0.786, 7.87, 22.264], [9.533, 1.324, 22.63], [2.218, 7.603, 14.89], [1.832, 7.627, 11.574], [1.262, 10.385, 13.555], [9.535, 5.206, 21.165], [7.789, 6.614, 20.677], [6.945, 1.491, 15.651], [9.588, 0.216, 19.006], [6.984, 7.342, 16.994], [7.786, 4.088, 20.872], [7.79, 9.337, 20.867], [5.98, 0.253, 18.994], [2.536, 6.575, 22.635], [0.047, 4.667, 16.047], [2.531, 1.321, 22.62], [0.785, 4.09, 20.877], [6.039, 6.573, 22.63], [7.846, 6.574, 18.596], [1.028, 9.475, 17.461], [4.281, 4.085, 20.867], [7.784, 2.617, 22.259], [9.533, 3.765, 22.691], [5.808, 8.772, 16.273], [2.586, 0.25, 19.104], [0.781, 6.617, 20.681], [8.189, 8.343, 11.522], [3.878, 6.16, 14.813], [8.407, 4.832, 13.529], [1.213, 6.867, 17.614], [4.6, 3.023, 18.46], [4.128, 9.533, 17.071], [9.701, 8.216, 15.228], [5.082, 1.592, 16.335], [8.095, 4.507, 8.749], [8.205, 5.454, 11.411], [9.501, 5.8, 14.857], [6.412, 3.08, 14.497], [0.49, 7.881, 19.172], [4.888, 9.889, 13.358], [0.375, 8.521, 13.536], [6.829, 7.129, 11.918]]}, "structure_after_r2SCAN": {"cell_angstrom": [10.5, 10.5, 28.0], "elements": "Si O O Si O O Si O O O O O O O O O O O Si Si O Si O O O O Si Si O O Si O O Si Si O Si O Si Si O O O O Si Si O O O O O O O Si Si O O O Si Si Si O O Si O O O Si O O O Si O O O O Hf O O O O Hf O O O O Hf O O O O O O Hf O Hf O O Hf O O O O Hf Hf Hf Hf Hf O Hf Hf Hf Hf O Hf Hf Hf O Hf O O O O Hf O Hf O O O O O O O O O O Hf O O Hf O Hf O O Li Lu O O O O O O Li Lu Li O Li Lu Lu O", "tags": "0010011010001101100100001001101110110010011110000110110111001001011101011112112111121122221212222122122211212111212211221112211122121222112221121111111111111111", "positions_angstrom": [[9.808, 4.388, 6.104], [6.827, 3.411, 7.898], [9.953, 6.85, 12.049], [0.954, 9.727, 6.551], [6.502, 7.398, 5.556], [4.901, 6.642, 9.948], [2.956, 4.468, 9.276], [2.878, 5.903, 8.46], [8.443, 7.259, 9.893], [0.759, 0.532, 5.566], [5.803, 4.938, 6.107], [9.678, 7.114, 7.559], [4.708, 5.664, 12.506], [5.872, 0.496, 12.034], [9.866, 4.404, 7.719], [3.187, 8.42, 9.357], [0.702, 0.595, 10.301], [4.779, 7.23, 7.393], [6.358, 0.833, 6.54], [10.025, 10.014, 10.574], [8.28, 4.0, 5.71], [10.03, 7.358, 5.996], [0.396, 3.266, 5.611], [7.738, 0.859, 7.438], [6.552, 4.603, 10.137], [0.888, 8.255, 5.87], [6.811, 3.658, 6.301], [0.336, 7.219, 10.738], [2.904, 10.072, 11.39], [4.859, 0.7, 7.256], [0.106, 4.558, 9.195], [3.191, 4.123, 13.683], [4.808, 2.965, 11.922], [3.263, 0.778, 7.69], [5.845, 3.488, 9.23], [3.046, 4.604, 10.897], [3.914, 7.117, 8.736], [10.159, 9.804, 7.573], [6.057, 1.982, 11.524], [6.037, 6.415, 6.751], [4.265, 3.652, 8.717], [1.29, 2.396, 14.462], [6.052, 2.027, 9.9], [1.515, 3.746, 9.035], [3.886, 4.226, 12.242], [0.844, 1.93, 6.416], [7.196, 6.24, 7.909], [6.655, 10.052, 5.558], [10.175, 5.834, 5.43], [2.128, 1.909, 11.906], [0.584, 6.046, 9.68], [2.39, 1.992, 6.979], [0.184, 8.638, 9.967], [2.224, 0.883, 10.649], [7.415, 8.677, 5.953], [9.465, 9.613, 12.006], [9.414, 4.185, 10.177], [3.11, 1.062, 9.306], [9.21, 0.554, 8.085], [8.287, 7.394, 8.328], [1.896, 1.263, 13.425], [6.299, 2.237, 5.695], [8.869, 8.301, 5.308], [2.986, 8.528, 10.96], [10.222, 1.77, 7.616], [4.321, 8.162, 11.839], [7.403, 2.732, 12.116], [5.283, 6.838, 11.515], [7.6, 8.695, 7.595], [8.873, 0.172, 9.619], [2.43, 9.941, 7.219], [7.558, 3.368, 13.612], [0.208, 2.934, 17.728], [3.826, 6.864, 16.894], [5.899, 5.508, 18.88], [5.794, 9.077, 22.568], [7.572, 1.055, 18.49], [2.237, 4.967, 18.865], [2.296, 9.079, 22.57], [9.955, 0.826, 16.373], [3.728, 4.475, 16.15], [9.331, 9.285, 16.798], [4.854, 8.001, 14.554], [4.041, 6.674, 20.565], [8.559, 2.39, 14.51], [3.437, 1.078, 13.987], [4.039, 2.676, 22.142], [9.292, 6.638, 22.527], [0.542, 9.398, 20.756], [2.292, 3.824, 22.579], [7.579, 2.436, 17.162], [5.79, 1.383, 22.512], [7.436, 10.234, 16.885], [2.293, 10.514, 21.036], [0.535, 1.428, 20.557], [5.794, 10.514, 21.04], [4.038, 1.423, 20.556], [6.154, 10.222, 14.768], [9.294, 10.518, 21.042], [9.294, 9.081, 22.574], [9.168, 5.33, 18.805], [4.044, 9.396, 20.751], [7.543, 1.427, 20.56], [4.044, 7.93, 22.146], [2.294, 8.198, 16.711], [0.713, 0.998, 18.153], [0.54, 2.676, 22.147], [4.026, 1.147, 18.225], [5.787, 3.825, 22.569], [0.413, 5.029, 17.882], [10.204, 2.696, 15.702], [3.433, 2.632, 15.446], [7.545, 7.93, 22.147], [8.975, 8.085, 18.344], [5.791, 5.264, 21.046], [2.291, 5.265, 21.052], [4.082, 4.992, 18.102], [2.376, 1.739, 16.878], [0.543, 7.932, 22.152], [9.291, 1.385, 22.517], [2.015, 7.63, 14.812], [1.803, 7.589, 11.54], [1.146, 10.378, 13.523], [9.293, 5.268, 21.053], [7.546, 6.676, 20.564], [6.788, 1.485, 15.561], [9.367, 0.272, 18.888], [6.808, 7.363, 16.857], [7.543, 4.15, 20.759], [7.547, 9.399, 20.754], [5.776, 0.287, 18.901], [2.293, 6.637, 22.523], [-0.262, 4.724, 15.967], [2.288, 1.383, 22.507], [0.542, 4.151, 20.764], [5.796, 6.634, 22.517], [7.627, 6.605, 18.488], [0.809, 9.499, 17.363], [4.038, 4.147, 20.754], [7.541, 2.678, 22.146], [9.29, 3.827, 22.579], [5.61, 8.798, 16.192], [2.364, 0.274, 18.996], [0.539, 6.679, 20.569], [7.994, 8.465, 11.442], [3.675, 6.178, 14.744], [8.143, 4.852, 13.495], [1.018, 6.893, 17.524], [4.376, 3.063, 18.329], [3.924, 9.574, 16.973], [9.493, 8.224, 15.164], [4.951, 1.603, 16.292], [8.092, 4.484, 8.761], [8.168, 5.491, 11.4], [9.142, 5.914, 14.862], [6.174, 3.075, 14.419], [0.272, 7.932, 19.062], [4.682, 9.904, 13.306], [0.251, 8.494, 13.526], [6.768, 7.139, 11.912]]}, "run_times": ["melt and quench of 2 cells with the learned potential PET-MAD, 64 runs (160 atoms): 1,886 to 5,383 s each on 4 vCPUs (AMD EPYC, Intel Xeon).", "r²SCAN relaxation, 128 runs (160 atoms): 102 to 1,441 s each on 16 vCPUs (AMD EPYC, Intel Xeon).", "HSE06 single point, 4 runs (160 atoms): 375 to 519 s each on 16 vCPUs (AMD EPYC)."]}